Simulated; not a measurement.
{"formula": "LiSbS", "space_group": "P2_1/m", "property": "relaxed structure and formation energy", "method": {"name": "r²SCAN", "program": "dft", "known_error": "On compounds other than oxides and halides in our tests, it missed measured formation enthalpies by 0.06 eV per atom and volumes by 1.6% on average. Its competing phases and elements may have used any of our builds. Put on one zero, their energies agreed within 0.13 meV per atom in nine of ten, but about one magnetic run in fifty ended in another state."}, "notes": ["A learned potential took the relaxation's first steps, and DFT finished it. No distortion of lower symmetry was looked for, except any that an order of spins or orbitals brings, so the crystal may be unstable against one.", "The values with spin–orbit coupling rest on a further run, with no atom moved. All the others leave it out.", "The hull is built from a list of measured and predicted phases of these elements, in the same method. Most of those were relaxed by a learned potential and then loosely by DFT, which in a few left the potential's cell as it was.", "The formation energy is relative to bcc Li, rhombohedral Sb and orthorhombic S₈.", "Its two gaps alone don't show whether spin–orbit coupling has inverted the bands."], "caution": "Some of these results are doubtful; see the notes after them.", "structure": {"cell": {"a": 4.479, "b": 4.389, "c": 7.148, "beta": 90.78}, "sites": [["Li", "2e", 0.2489, 0.25, 0.0035], ["Sb", "2e", 0.7806, 0.25, 0.492], ["S", "2e", 0.7521, 0.25, 0.1515]], "relaxed_in": "r²SCAN", "before_relaxation": {"source": "a calculated one from the Alexandria database", "space_group": "P2_1/m", "cell": {"a": 4.529, "b": 4.434, "c": 7.195, "beta": 91.31}, "sites": [["Li", "2e", 0.2493, 0.25, 0.0038], ["Sb", "2e", 0.7834, 0.25, 0.4907], ["S", "2e", 0.7549, 0.25, 0.149]]}}, "values": {"formation_energy_eV_per_atom": -0.836, "energy_above_hull_meV_per_atom": 22, "cohesive_energy_eV_per_atom": 3.19, "band_gap_eV": 0.0, "states_at_fermi_level_per_eV_per_atom": 0.004, "unenhanced_sommerfeld_coefficient_mJ_per_K2_per_mol_of_atoms": 0.01, "density_g_per_cm3": 3.8, "volume_Å3_per_atom": 23.41, "magnetic_order": "none", "formation_energy_with_spin_orbit_eV_per_atom": -0.834, "band_gap_with_spin_orbit_eV": 0.19, "dimensions_of_bonding": 3, "is_polar": false, "nearest_neighbours_Å": {"Sb–S": 2.44, "Li–S": 2.46}, "neighbours": {"Li": "4 S (2 at 2.46 and 2 at 2.48 Å) [LiS₄, with angles of 101, 126 and 129°]", "Sb": "1 S at 2.44 Å and 2 Sb at 2.95 Å", "S": "1 Sb at 2.44 Å and 4 Li (2 at 2.46 and 2 at 2.48 Å) [distorted SSbLi₄ square pyramid]"}, "shortest_distances_of_other_pairs_Å": {"Li–Li": 3.13}, "lowest_mixture_of_other_formulas": [{"formula": "Li3SbS3", "space_group": "Pna2_1", "share_of_atoms": 0.778, "formation_energy_eV_per_atom": -1.103, "structure_is_from": "the Materials Project"}, {"formula": "Sb", "share_of_atoms": 0.222}], "energy_above_that_mixture_meV_per_atom": 22}, "notes_on_the_results": {"notes": ["The states at the Fermi level are averaged over about 0.1 eV. The mesh of k-points doesn't resolve so few, so they and the Sommerfeld coefficient are only rough.", "Through its 4 S, Li shares edges with 4 Li, and corners with 4 Li (Li–S–Li 126 to 129°). That count leaves out Sb.", "Another structure of this formula, one from the Materials Project in space group P4/nmm, lies 12 meV per atom above the crystal.", "No moments survive from a start with parallel spins.", "It has no gap, as the valence and conduction bands overlap, by at least 0.03 eV.", "Its bands, in r²SCAN, touch or overlap only slightly, and that functional can close a real gap."]}, "run_times": {"relaxation_and_ground_state": ["The learned potential PET-MAD, first guess at the structure, which DFT may not use (6 atoms): 11 s on 4 vCPUs (AMD EPYC).", "r²SCAN single point, 4 runs (6 atoms): from 6 s (90 k-points, light settings) to 10 s (64 k-points, spin-polarised) on 4 vCPUs (Intel Xeon), summing to 33 s.", "r²SCAN relaxation (6 atoms, 120 k-points, 9 steps): 13 s on 4 vCPUs (Intel Xeon).", "r²SCAN relaxation (6 atoms, 280 k-points, 7 steps): 7 s on 16 vCPUs (AMD EPYC).", "r²SCAN single point with band energies, 5 runs (6 atoms, 150 k-points): from 8 s (bands at 66 k-points) to 10 s (bands at 228 k-points) on 4 vCPUs (Intel Xeon), summing to 44 s.", "r²SCAN single point with band energies (6 atoms, 150 k-points, bands at 1,382 k-points): 8 s on 16 vCPUs (AMD EPYC).", "r²SCAN single point with density of states (6 atoms, 128 k-points, 1,024-point k-mesh for the density of states): 4 s on 16 vCPUs (AMD EPYC).", "r²SCAN+SOC single point with density of states (6 atoms, 128 k-points, 1,024-point k-mesh for the density of states): 21 s on 16 vCPUs (Intel Xeon).", "r²SCAN+SOC single point with band energies, 2 runs (6 atoms, 128 k-points): 5 s (bands at 15 k-points) and 7 s (with a search for the band edges over many further k-points) on 16 vCPUs (AMD EPYC).", "Together these used 21 vCPU-minutes."]}}